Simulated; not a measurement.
{"formula": "Hf3O3N2", "space_group": "Cm", "property": "point defect", "of": {"defect": "Al on Hf's site", "site": ["Hf", "2a", 0, 0, 0]}, "method": {"name": "r²SCAN supercell at one k-point, searched from several starting structures in PBEsol, relaxed in VASP, given its energies by single points in our DFT code, corrected for its size, and set against HSE06's band edges", "program": "VASP 6.6.1 for the supercells' structures, with our DFT code for their energies, our DFT code for the band edges and the permittivity, and pydefect 0.10.1 for the correction", "known_error": "Twenty-four acceptors' levels were 0.26 eV from measured ones on average, and mostly too deep, and localised holes were up to 0.8 eV too deep; formation energies were 0.5 eV off for Schottky and Frenkel pairs, nearly all in halides, and a like calculation of neutral oxygen vacancies was 0.8 eV off. All those tests but the oxygen vacancies' had VASP's energies for the supercells, and not our DFT code's. The cells weren't relaxed again in our DFT code, which would usually change the energies only slightly. A capture's relaxation and emission peak are more sensitive to that."}, "notes": ["Charges from +1 to −1 were calculated, in a supercell of 80 atoms whose images lie 10.5 Å apart. There, at one mean-value k-point, away from Γ, VASP relaxed ten defect structures with PBEsol, and then, with r²SCAN, the best at each charge that the defect held. A relaxation stops, often at its first step in the second functional, once it is predicted to gain under 4 meV more in the first or 8 meV in the second, and that gain is counted. One that runs out of steps may have up to 50 meV left. The size correction (after Kumagai and Oba) uses a static permittivity of 12 to 22 by axis. Of three sites it is on the one that is lowest at a charge of −1, by 0.24 and 0.52 eV in PBEsol. Its other charges were started only there, and on another site its levels may differ. Of the six sites that Hf has, only three were calculated.", "The remaining notes are on the crystal's structure and ground state.", "The gap in r²SCAN is typically 20 to 30% too narrow, by our tests."], "caution": "Some of these results are doubtful; see the notes after them.", "values": {"host_band_gap_eV": 4.43, "stable_charges": [0, -1], "further_charges_may_be_stable": true, "transition_levels": [{"charges": "0/-1", "above_valence_band_eV": 0.46, "below_conduction_band_eV": 3.97, "kind": "hole localised at the defect"}], "formation_energy_with_fermi_level_at_valence_band_top_eV": {"0": 3.36, "-1": 3.81}, "formation_energy_with_fermi_level_in_mid_gap_eV": 1.6, "growth_for_these_energies": {"favours_the_defect": "most", "chemical_potentials_from_elements_at_0_K_eV": {"Al": -2.23, "Hf": -3.06}, "in_equilibrium_with": ["N₂ gas at 1000 K and 1 bar", "solid HfO₂ from the Materials Project", "solid AlN from the Materials Project"]}, "unpaired_electrons": {"0": 1, "-1": 0}, "capture_of_a_carrier": {"charge_before": 0, "captures": "electron", "zero_phonon_line_eV": 3.97, "relaxation_energy_eV": 0.92, "mean_phonon_energy_meV": 56, "huang_rhys_factor": 16.5, "classical_barrier_to_nonradiative_capture_eV": 2.52, "emission_peak_if_radiative_eV": 3.05, "emission_width_at_300_K_eV": 0.6}}, "structure": {"cell": {"a": 10.465, "b": 4.037, "c": 10.541, "beta": 90.37}, "sites": [["Hf", "2a", 0, 0, 0], ["Hf", "2a", 0.0023, 0, 0.378], ["Hf", "2a", 0.0527, 0, 0.6809], ["Hf", "2a", 0.6686, 0, 0.1891], ["Hf", "2a", 0.7135, 0, 0.5004], ["Hf", "2a", 0.7164, 0, 0.8716], ["O", "2a", 0.1076, 0, 0.1846], ["O", "2a", 0.1689, 0, 0.866], ["O", "2a", 0.8147, 0, 0.3211], ["O", "2a", 0.8191, 0, 0.0563], ["O", "2a", 0.9043, 0, 0.5531], ["O", "2a", 0.9083, 0, 0.8248], ["N", "2a", 0.1591, 0, 0.5114], ["N", "2a", 0.5565, 0, 0.3553], ["N", "2a", 0.5621, 0, 0.0102], ["N", "2a", 0.6225, 0, 0.6931]], "relaxed_in": "r²SCAN", "starting_structure": "a calculated one from the Alexandria database"}, "ground_state": {"method": "r²SCAN", "program": "our DFT code", "energy_above_hull_meV_per_atom": 20, "magnetic_order": "none"}, "notes_on_the_results": {"notes": ["Aligned by the mean electrostatic potential, HSE06's valence-band top lies 0.47 eV below r²SCAN's, and its conduction-band bottom 0.34 eV above r²SCAN's, whose gap is 3.62 eV with the supercell's settings. These values leave out spin–orbit coupling, which narrows the ground state's gap by 0.03 eV. Unless it is said below, a deep level stays put while those edges move, so its depth changes by that edge's shift.", "The formation energies and levels are from single points in our DFT code with r²SCAN, at the same k-point, on the structures that VASP relaxed: the perfect cell's and the defect's at charges of +1 and −1, and also as the trapped hole distorts it. The elements' energies are our DFT code's too, as the chemical potentials are. The structures, the spins, the orbitals that decide which states count and the relaxation that follows a capture are VASP's. So are r²SCAN's own gap and band edges above, and the energy by which the perfect crystal traps a carrier, which therefore compares only roughly with the energies here.", "At the level (0/−1) the hole is localised on a single N (one with 1 Al and 3 Hf neighbours). Its energy is taken from the orbital that it empties, in the distorted cell with that orbital filled, since r²SCAN would spread it out, and moves with the valence-band top from r²SCAN to HSE06. It isn't known whether the defect can turn positive, since no starting structure put a second hole into the first one's distortion.", "At a charge of −1, it has 2 O at 1.83 to 1.88 Å and 2 N at 2.02 Å, where Hf had 4 O at 1.99 to 2.27 Å and 2 N at 2.12 Å (of which 2 O are now 2.54 Å away). At a charge of 0 the defect has the localised hole. 55% of its orbital is on one N, with 9% on one Hf nearby. The N's bond to Al, of 2.02 Å, hardly changes, and its 3 bonds to Hf, of 2.17 to 2.21 Å, lengthen by between 0.10 and 0.16 Å.", "These energies put the crystal 1 meV per atom above its competing phases of other formulas, which is within the functional's error, so it is taken as level with them, which narrows the chemical potentials' range or fixes them.", "At a charge of 0 the defect can capture an electron from the conduction-band bottom, which frees 3.97 eV. The atoms then move, by 2.5 amu^½ Å in mass-weighted distance, and give 0.92 eV to phonons, so the emission peaks at 3.05 eV. Of that relaxation, 0.26 eV is the correction for the cell's size, mostly for the ions' polarisation beyond it. The motion and its forces are only those within the cell. By the forces that set off that motion, the phonons' mean energy is 56 meV, and so the Huang–Rhys factor is 16. That makes the band 0.53 eV wide at half its height in the cold, and 0.60 eV at 300 K. The two states' parabolas cross 2.5 eV up, which is the classical barrier to capture without light. Any error in HSE06's gap passes into these energies. Stiff modes rule the phonons' mean energy, so the Huang–Rhys factor is a lower bound. In our tests in GaN, this method's emission peaks were 0.15 to 0.9 eV too low.", "By this method a hole also traps itself in the perfect crystal, by perhaps 0.27 eV, so no more than the rest of its depth binds it to the defect.", "With the Fermi level at the valence-band top, the formation energy is 4.94 eV at a charge of +1. By these runs that charge is never stable, and in a larger cell the defect may not keep it.", "N₂ and O₂ are taken as no richer than at 1000 K and 1 bar, and all else is at 0 K. With the Fermi level less than 0.61 eV below the conduction-band bottom its energy is below zero, so it would form until it had pushed the Fermi level back.", "Only the nearest neighbours are listed, so longer bonds may be left out. HSE06 often makes so wide a gap too narrow, by a few tenths of an eV or, in the widest, by over 2 eV, so levels may lie further from one edge or both than is given, and one just inside the true gap may be missed. The edges' error also passes into the formation energies of charged states, and of those with a shallow or localised carrier.", "The remaining notes are on the crystal's structure and ground state.", "The crystal lies 20 meV per atom above another structure of this formula, one from our own calculations in space group Cmc2_1."]}, "run_times": {"this_property": ["Our DFT code, r²SCAN single point, 5 runs: from 20 s (16 atoms, 48 k-points) to 98 s (80 atoms, 1 k-point, charged cell) on 4 vCPUs, summing to 6.5 min.", "Our DFT code, HSE06 single point with band energies (16 atoms, 24 k-points, bands at 3 k-points): 87 s on 16 vCPUs (AMD EPYC).", "Our DFT code, r²SCAN single point with band energies, 2 runs (16 atoms, 98 k-points): 25 s (bands at 4 k-points) and 76 s (bands at 15 k-points) on 4 vCPUs.", "Our DFT code, r²SCAN DFPT Γ-point phonons, permittivity and Born charges with their ground state (16 atoms, 48 k-points, further k-points of its own for the field's response): 89 s on 16 vCPUs (AMD EPYC).", "pydefect, finite-size charge corrections, 22 runs: 1 to 3 s each on 4 vCPUs, summing to 46 s.", "Its runs, timed or not, include those on the perfect crystal, and any on an element, but not those behind its hull of competing phases."]}}